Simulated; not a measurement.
{"formula": "SrRuTeO6", "space_group": "P312", "property": "refractive index and optical absorption", "method": {"name": "r²SCAN by independent particles, moved to HSE06's gap, without excitons, local fields, phonons or spin–orbit coupling", "program": "dft", "known_error": "We have no test on magnets, and in our tests on 54 other crystals with direct gaps over 1.2 eV, it missed the refractive index measured below the gap by 3% on average."}, "notes": ["Spin–orbit coupling, which is left out, may change the gap and this spectrum.", "The onsets share the error of HSE06's gap. In our one test on a magnet of a 4d or 5d metal HSE06's gap was about 2 eV wider than the measured one, and in 44 magnetic insulators of 3d metals it missed by 0.7 eV on average.", "The remaining notes are on the crystal's structure and ground state.", "The magnetic orders were compared without spin–orbit coupling, which is strong on Ru, and can change which is lowest.", "r²SCAN can choose the wrong magnetic order, or give one to a crystal that really has none."], "caution": "Some of these results are doubtful; see the notes after them.", "values": {"refractive_index_at_long_wavelengths": 2.13, "electronic_permittivity": 4.58, "refractive_index_at_589_nm": 2.51, "refractive_index_at_589_nm_by_polarisation": {"across c": 2.79, "along c": 1.95}, "birefringence_at_long_wavelengths": 0.342, "birefringence_at_589_nm": 0.842, "abbe_number": null, "onset_of_direct_absorption_at_1_per_μm_eV": 2.0, "onset_above_band_gap_eV": 0.03, "onset_of_direct_absorption_at_10_per_μm_eV": 2.01, "direct_absorption_at_589_nm_per_μm": 20, "efficiency_of_an_ideal_solar_cell_0.5_μm_thick_by_direct_absorption_percent": 21.1}, "structure": {"cell": {"a": 5.241, "c": 5.361}, "sites": [["Sr", "1a", 0, 0, 0], ["Ru", "1d", "1/3", "2/3", 0.5], ["Te", "1f", "2/3", "1/3", 0.5], ["O", "6l", 0.3829, 0.0069, 0.7036]], "relaxed_in": "r²SCAN", "starting_structure": "a calculated one from the Alexandria database"}, "ground_state": {"method": "r²SCAN", "program": "dft", "energy_above_hull_meV_per_atom": 0, "magnetic_order": "antiferromagnetic", "kind_of_order_is_decided_in_this_method": false}, "notes_on_the_results": {"notes": ["Every transition is moved up by 1.49 eV, which makes the least direct gap 2.00 eV, as in HSE06. The band gap in HSE06 is 1.98 eV, and without phonons nothing is absorbed between the two.", "The transition across r²SCAN's least direct gap is weak: its Kane energy 2|p|²/m is 0.10 eV, as a mean over polarisations (0.14 across c and 0.00 along c). No transition at that point up to 3.0 eV higher has a mean Kane energy of 1 eV. But absorption is strong just above that gap, so the transition across the least direct gap doesn't describe the edge.", "Some polarisation reaches 1 per μm at 2.00 eV, and each has done so by 3.09 eV. But they don't all reach it at once until 3.31 eV. By axis, it is first reached at 2.00 eV across c and 3.09 eV along c.", "Up to 9 eV, the mean ε₂, smoothed, has peaks of 4.2 at 2.1 eV, 3.6 at 5.4 eV and 5.7 at 7.6 eV.", "Light of 589 nm lies above the direct gap, so the index there is the real part of a complex one, which we haven't tested and which can change fast with the wavelength. The mean index doesn't rise from 656 nm to 486, where it is 2.57 and 1.72, so it has no Abbe number.", "The mean indices, the absorption, its onsets and the efficiency are from n and k averaged over the three principal polarisations, whose permittivities are the eigenvalues of the complex tensor. The electronic permittivity is the mean of those eigenvalues in the static limit, and so needn't be the mean index squared. At 589 nm the three polarisations have indices of 1.95, 2.79 and 2.79, and coefficients 4πk/λ of under 0.01, 30 and 30 per μm. Where the polarisations differ much, a real film or powder can be far from their mean, depending on its grains' size and orientation.", "Sunlight (AM1.5G) offers 15.1 mA/cm² above the band gap of 1.98 eV, of which a film 500 nm thick on a mirror, with no reflection at its front, absorbs 13.7. With only the radiative loss of a perfect absorber with that gap, a film's efficiency would be 21.1%. That is as uncertain as the absorption near the edge.", "The shift exceeds the gap that it corrects, so the strength of the absorption near the edge is uncertain. Where that absorption is strong, the index is uncertain too, even at long wavelengths. In a magnet one shift for all transitions is crude, and those within an ion's own shell, which colour many such crystals, are missing. If p, d or f levels of Te form a band edge, spin–orbit coupling mixes them, which can brighten a weak or forbidden transition, though not one that parity forbids, and can shrink the spread between polarisations.", "HSE06 can hold up moments and open a false gap in a compound of a 4d or 5d metal that is really a metal, as many ruthenates and molybdates are.", "The remaining notes are on the crystal's structure and ground state.", "The magnetic order is undecided, since the lowest states are too close to rank with confidence.", "The gap depends on the order: in r²SCAN and on the same k-points, another state, with a net moment of 2.0 μB per formula unit, has a gap that is 0.10 eV narrower.", "Without a U, the gap in r²SCAN of a compound with moments on an open d shell can be several times too narrow."]}, "run_times": {"this_property": ["HSE06 single point with band energies (18 atoms, 32 k-points, bands at 3 k-points, spin-polarised): 85 s on 16 vCPUs (AMD EPYC).", "r²SCAN single point with independent-particle optics, 2 runs (18 atoms, 196 k-points, spin-polarised): 31 s (1 k-point for the optics, 44 empty bands) and 7.3 min (75 empty bands) on 16 vCPUs (AMD EPYC).", "Together these used 2.5 vCPU-hours."]}}